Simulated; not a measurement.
{"formula": "Y4MgAg2Zn", "space_group": "R-3m", "property": "optical response and colour of a metal", "method": {"name": "r²SCAN", "program": "dft", "known_error": "In our tests on 21 metals, its reflectance near 633 nm missed the measured one by 4 percentage points in the median, but by 19 to 28 in copper, TiN and AuAl₂, and in an earlier test by 38 in VN."}, "notes": ["The spectrum is that of independent particles, without local fields or spin–orbit coupling. The free electrons' damping isn't calculated, but taken as 0.1 eV. The transitions between bands are smeared by 0.1 eV, and their lifetimes, which would smooth peaks and dips, are left out.", "A reflectance is a flat surface's at normal incidence, and the colour is that of its mirror reflection in daylight. They and ε are means over polarisations. The film is free-standing and has that mean ε, and the sunlight is AM1.5G. The sphere is far smaller than the wavelength, and a value for a range is a mean over photon energy. The dip is the lowest clear local minimum from 390 to 750 nm, and its place is only rough.", "r²SCAN puts the filled d bands of Ag too high, so any transitions from them begin too low, in a true metal by some tenths of an eV.", "The lowest plasmon is taken as the first energy at which ε₁ rises through zero with an ε₂ under 2, or under 5 if that zero is sharp. The strongest peak of energy loss can lie far higher. Over 8 eV ε₁ often grazes zero, so the plasmon can be many eV wide, and another zero could have counted. Its energy hasn't been tested against measurement."], "structure": {"cell": {"a": 5.173, "c": 25.323}, "sites": [["Y", "6c", 0, 0, 0.1307], ["Y", "6c", 0, 0, 0.3812], ["Mg", "3a", 0, 0, 0], ["Ag", "6c", 0, 0, 0.2574], ["Zn", "3b", 0, 0, 0.5]], "relaxed_in": "r²SCAN", "starting_structure": "a calculated one from the Alexandria database"}, "values": {"unscreened_plasma_energy_of_free_electrons_eV": 3.81, "least_unscreened_plasma_energy_over_polarisations_eV": 3.75, "polarisation_of_plasmon_and_onset": "none, as they are those of the mean ε", "lowest_plasmon_eV": 11.51, "interband_onset_eV": null, "reflectance_percent": {"450 nm": 42, "550 nm": 46, "633 nm": 48, "650 nm": 49}, "permittivity_at_633_nm": {"ε1": -1.5, "ε2": 12}, "dip_in_reflectance": {"wavelength_nm": 470, "reflectance_percent": 41}, "interband_ε2": {"0.5 eV": 43, "0.75 eV": 29, "1 eV": 24, "1.25 eV": 16, "1.5 eV": 13, "2 eV": 12, "3 eV": 10, "5 eV": 4.8}, "plasmonic_quality_−ε1/ε2_at_633_nm": 0.13, "colour_CIELAB": {"L*": 73, "a*": 2, "b*": 4, "C*": 5}, "sunlight_absorbed_by_an_opaque_piece_percent": 45, "daylight_through_a_10_nm_film_percent": 38, "width_of_hyperbolic_range_eV": 0.0, "absorption_of_a_small_sphere_in_water_um2_per_um3": {"400 to 700 nm": 23, "700 to 1350 nm": 8.7}, "mean_interband_ε2_from_800_to_2500_nm": 24}, "ground_state": {"method": "r²SCAN", "program": "dft", "energy_above_hull_meV_per_atom": 25, "magnetic_order": "none"}, "notes_on_the_results": {"notes": ["The free electrons' plasma energy is 3.81 eV (3.8 across c and 3.9 along c). The mean ε₁ first rises through zero at 2.53 eV, but with an ε₂ of 9.7 that is too damped to count as a plasmon. The lowest zero that is sharp, or has little loss, is the plasmon at 11.51 eV.", "Up to 8 eV, the mean ε₂ of the transitions between bands has a local peak of 6.2 at 5.6 eV. It is already over 1 at 0.3 eV, the lowest energy that is looked at, so no onset is given. A clear window, in which it stays under 1 just above the plasmon, is looked for only where the plasmon lies under 5 eV.", "At 633 nm, depending on the polarisation, it reflects 49% across c and 46% along c, a contrast of 3 points.", "Between 0.5 and 5 eV, a small sphere of it in water absorbs with its most prominent peak at 4.52 eV, where its cross-section for each volume is 78 μm² per μm³ and ε is −1.7 + 5.2i for the polarisation that absorbs most. The sphere's plasmon needs ε₁ near −3.5 and a small ε₂.", "From 4.55 eV to 4.99 eV, ε₁ is negative for one polarisation and positive for another, and that is the widest of several such stretches. But to count as hyperbolic it has to be larger in size than ε₂ in both, and no such range is 0.05 eV wide. Within that stretch it comes nearest at 4.68 eV, where ε is −0.88 + 4.9i across c and 0.62 + 4.8i along c."]}, "run_times": {"this_property": ["r²SCAN single point with independent-particle optics (8 atoms, 338 k-points, 169-point k-mesh for the optics, 128 bands, k·p interpolation between the k-points): 58 s on 4 vCPUs (AMD EPYC)."]}}